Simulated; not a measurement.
{"formula": "ScTiO3", "space_group": "R-3", "property": "relaxed structure and formation energy", "method": {"name": "r²SCAN+U (U = 1.4 eV on Ti)", "program": "dft", "known_error": "On oxides and halides with a U in our tests, it missed measured formation enthalpies by 0.03 eV per atom and volumes by 1% on average. Its competing phases and elements may have used one too. Put on one zero, their energies agreed within 0.13 meV per atom in nine of ten, but about one magnetic run in fifty ended in another state."}, "notes": ["The hull is built from a list of measured and predicted phases of these elements, in the same method. Most of those were relaxed by a learned potential and then loosely by DFT, which in a few left the potential's cell as it was.", "The energies of the metals with a U, and of O₂, F₂ and Cl₂, each have a shift that is fitted to measured formation enthalpies.", "The formation energy is relative to hcp Sc (ferromagnetic in r²SCAN, unlike the real metal; the moments lower that metal by about 40 meV per Sc atom), Ti's fitted energy and O₂'s fitted energy.", "The relaxed crystal is itself among the listed phases, one from the Materials Project.", "Its gap is called direct or indirect in the zone of the magnetic cell, which is twice as large as the crystal's primitive cell and folds its bands.", "In our tests on six oxides and oxyhalides of Ti or V with one d electron, the gap in r²SCAN with a U was 0.1 to 0.7 eV too narrow in three, but about 0.8 too wide in the three whose measured gaps are only 0.1 to 0.2 eV.", "r²SCAN+U can choose the wrong magnetic order, or give one to a crystal that really has none.", "A U can give moments to a compound with one d electron that really has none, as it does the metal SrVO₃, and VO₂, whose ions really pair."], "caution": "Some of these results are doubtful; see the notes after them.", "structure": {"cell": {"a": 5.281, "c": 13.923}, "sites": [["Sc", "6c", 0, 0, 0.1443], ["Ti", "6c", 0, 0, 0.3501], ["O", "18f", 0.005, 0.3061, 0.2522]], "relaxed_in": "r²SCAN+U (U = 1.4 eV on Ti)", "before_relaxation": {"source": "a calculated one from the Alexandria database", "space_group": "R-3", "cell": {"a": 5.242, "c": 14.295}, "sites": [["Sc", "6c", 0, 0, 0.144], ["Ti", "6c", 0, 0, 0.3487], ["O", "18f", 0.009, 0.3079, 0.2519]]}}, "values": {"formation_energy_eV_per_atom": -3.513, "energy_above_hull_meV_per_atom": 33, "band_gap_eV": 1.42, "gap_is_direct": false, "least_direct_gap_eV": 1.43, "density_g_per_cm3": 4.17, "volume_Å3_per_atom": 11.21, "magnetic_order": "antiferromagnetic", "kind_of_order_is_decided_in_this_method": true, "net_moment_μB_per_formula_unit": 0.0, "dimensions_of_bonding": 3, "is_polar": false, "nearest_neighbours_Å": {"Ti–O": 2.03, "Sc–O": 2.06}, "neighbours": {"Sc": "6 O (3 at 2.06 and 3 at 2.20 Å) [ScO₆ octahedron, angles 78 to 103°]", "Ti": "6 O (3 at 2.03 and 3 at 2.10 Å) [TiO₆ octahedron, angles 83 to 102°]", "O": "2 Ti at 2.03 and 2.10 Å and 2 Sc at 2.06 and 2.20 Å"}, "shortest_distances_of_other_pairs_Å": {"Sc–Ti": 2.87, "Ti–Ti": 3.08, "Sc–Sc": 3.11}, "lowest_mixture_of_other_formulas": [{"formula": "Sc2O3", "space_group": "Ia-3", "share_of_atoms": 0.5, "formation_energy_eV_per_atom": -3.946, "structure_is_from": "the Materials Project"}, {"formula": "Ti2O3", "space_group": "Immm", "share_of_atoms": 0.5, "formation_energy_eV_per_atom": -3.146, "structure_is_from": "OQMD"}], "energy_above_that_mixture_meV_per_atom": 33}, "notes_on_the_results": {"notes": ["A learned potential took the relaxation's first steps, and DFT finished it. Its relaxation looked for no distortion of lower symmetry, except any that an order of spins or orbitals brings. A separate calculation of its harmonic phonons, in the same method, gave an imaginary mode. That may mean that the crystal would distort at 0 K, but in a metal or a magnet it can also be only an error of that calculation. These values are for the structure as given.", "Through its 6 O, Sc shares a face with 1 Ti, edges with 3 Sc, and corners with 9 Ti. Through its 6 O, Ti shares a face with 1 Sc, edges with 3 Ti, and corners with 9 Sc.", "Another structure of this formula, one from the Materials Project in space group Pnma, lies 18 meV per atom above the crystal.", "Occupations of the d shells' natural orbitals, out of 1 for each spin, with U = 1.4 eV on Ti: Ti, majority 0.91, 0.23 × 2, 0.12 × 2 and minority 0.21 × 2, 0.09 × 2, 0.08.", "The electrons with a U may settle in several states, and this is the lowest that a search found in this cell."]}, "run_times": {"relaxation_and_ground_state": ["The learned potential PET-MAD, first guess at the structure, which DFT may not use (10 atoms): 11 s on 4 vCPUs (AMD EPYC).", "r²SCAN+U single point, 14 runs: from 4 s (10 atoms, 98 k-points, light settings) to 22 s (10 atoms, 7×7×7 k-mesh, spin-polarised) on 4 vCPUs, summing to 2.3 min.", "r²SCAN+U single point, 4 runs (20 atoms, spin-polarised, light settings): from 8 s (64 k-points) to 9 s (54 k-points) on 16 vCPUs (AMD EPYC), summing to 35 s.", "r²SCAN+U search for the lowest filling of the orbitals, 2 runs (spin-polarised, light settings): 5 s (20 atoms, 16 k-points) and 53 s (10 atoms, 25 k-points) on 4 vCPUs (Intel Xeon 6975P-C).", "r²SCAN+U relaxation (10 atoms, 98 k-points, spin-polarised, 6 steps): 15 s on 4 vCPUs (Intel Xeon 6975P-C).", "r²SCAN+U single point with band energies (20 atoms, 196 k-points, bands at 47 k-points, spin-polarised): 3 s on one H100 GPU.", "r²SCAN+U single point with band energies (20 atoms, 196 k-points, bands at 10 k-points, spin-polarised): 34 s on 4 vCPUs (Intel Xeon Platinum 8375C).", "Together these used 26 vCPU-minutes and 3 s of an H100."]}}